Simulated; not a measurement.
{"formula": "GaAl2(PO4)3", "space_group": "C2", "property": "electric field gradients and quadrupole couplings", "method": {"name": "r²SCAN", "program": "dft", "known_error": "In our tests on 74 crystals, 83 quadrupole couplings of various elements lay typically 10% from the measured ones, and within 25% four times in five, though small ones can be far off."}, "notes": ["The gradients are for atoms at rest. Vzz is the tensor's principal value of largest size. A coupling is the size of eQVzz/h, for the isotope's tabulated quadrupole moment Q (Stone, IAEA, INDC(NDS)-0833, 2021). A site's number counts its element's sites in the structure's order.", "The remaining notes are on the crystal's structure and ground state.", "The gap in r²SCAN is typically 20 to 30% too narrow, by our tests."], "caution": "Some of these results are doubtful; see the notes after them.", "values": {"sites": {"Ga": {"Vzz_1e21_V_per_m2": 2.55, "asymmetry": 0.16, "isotope": "69Ga", "quadrupole_coupling_size_MHz": 10.5, "highest_NQR_line_MHz": 5.29}, "Al": {"Vzz_1e21_V_per_m2": 1.14, "asymmetry": 0.44, "Vzz_axis": "at 55° to its shortest bond (to O)", "isotope": "27Al", "quadrupole_coupling_size_MHz": 4.03, "highest_NQR_line_MHz": 1.17}, "P1": {"Vzz_1e21_V_per_m2": 0.5, "asymmetry": 0.91}, "P2": {"Vzz_1e21_V_per_m2": 0.48, "asymmetry": 0.64}, "O1": {"Vzz_1e21_V_per_m2": 10.5, "asymmetry": 0.18, "isotope": "17O", "quadrupole_coupling_size_MHz": 6.51, "highest_NQR_line_MHz": 1.94}, "O2": {"Vzz_1e21_V_per_m2": 11.4, "asymmetry": 0.35, "isotope": "17O", "quadrupole_coupling_size_MHz": 7.03, "highest_NQR_line_MHz": 2.06}, "O3": {"Vzz_1e21_V_per_m2": 10.4, "asymmetry": 0.12, "isotope": "17O", "quadrupole_coupling_size_MHz": 6.42, "highest_NQR_line_MHz": 1.92}, "O4": {"Vzz_1e21_V_per_m2": 11.5, "asymmetry": 0.38, "isotope": "17O", "quadrupole_coupling_size_MHz": 7.15, "highest_NQR_line_MHz": 2.09}, "O5": {"Vzz_1e21_V_per_m2": 10.4, "asymmetry": 0.19, "isotope": "17O", "quadrupole_coupling_size_MHz": 6.46, "highest_NQR_line_MHz": 1.92}, "O6": {"Vzz_1e21_V_per_m2": 10.4, "asymmetry": 0.1, "isotope": "17O", "quadrupole_coupling_size_MHz": 6.45, "highest_NQR_line_MHz": 1.93}}}, "structure": {"cell": {"a": 8.539, "b": 4.942, "c": 10.993, "beta": 90.58}, "sites": [["Ga", "2a", 0, 0.0021, 0], ["Al", "4c", 0.2304, 0.6976, 0.3329], ["P", "2b", 0, 0.0005, 0.5], ["P", "4c", 0.2292, 0.6994, 0.8322], ["O", "4c", 0.06, 0.8204, 0.3974], ["O", "4c", 0.0674, 0.7994, 0.8721], ["O", "4c", 0.1304, 0.1819, 0.55], ["O", "4c", 0.1589, 0.212, 0.0578], ["O", "4c", 0.2068, 0.3771, 0.2699], ["O", "4c", 0.2108, 0.4106, 0.7849]], "relaxed_in": "r²SCAN", "starting_structure": "a calculated one from the Materials Project"}, "ground_state": {"method": "r²SCAN", "program": "dft", "energy_above_hull_meV_per_atom": 0, "magnetic_order": "none"}, "notes_on_the_results": {"notes": ["By Löwdin's projections, Al's p orbital along the axis of Vzz holds 0.36 electrons, and the two across it 0.37 each on average. These counts move charge from anions to cations, so they compare only between sites with like neighbours, and to about 0.03 electron. In our tests an imbalance of under 0.2 electron followed the gradient poorly.", "Where the asymmetry is near 1, Vzz's sign and axis say little."]}, "run_times": {"this_property": ["r²SCAN single point with electric field gradients (18 atoms, 192 k-points): 9 s on 16 vCPUs (AMD EPYC).", "r²SCAN single point (18 atoms, 192 k-points): 12 s on 16 vCPUs (AMD EPYC).", "Together these used 5.6 vCPU-minutes."]}}